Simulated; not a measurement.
{"property": "adsorption energy beyond DFT", "adsorbate": "H2O", "adsorbate_name": "water", "adsorbate_formula": "H2O", "surface": "TiN(111), with a full layer of NH in the places of the next N", "series": ["Adsorption of the hydrides of C, N, O and F on TiN(111), with a full layer of NH in the places of the next N, changing the element", "Adsorption of the hydrides of group 16 on TiN(111), with a full layer of NH in the places of the next N, changing the element", "Adsorption of water and the alcohols, ROH, on TiN(111), with a full layer of NH in the places of the next N, changing the group R", "Adsorption of OHx on TiN(111), with a full layer of NH in the places of the next N, changing the number of H", "Adsorption of oxidants on TiN(111), with a full layer of NH in the places of the next N, changing the oxidant", "Adsorption of H2O on NHx-ended nitrides, changing the nitride", "Adsorption of H2O on TiN(111), changing how the surface is ended"], "definition": "The energy of the slab with one adsorbate, less those of the relaxed clean slab and the free adsorbate, so that a negative one means binding. It has no zero-point, thermal or spin–orbit term.", "slab": "The slab was cut from the bulk crystal, with 7 atomic layers, of which 4 are Ti. The lowest 3 are held at the bulk's places. A held layer of O covers its back. Its cell has 48 Ti, 48 N, 12 H and 12 O, and one adsorbate on one side, which is 1.08 per nm².", "structures": "A value beyond DFT is from single points on r²SCAN+rVV10's lattice and structures, and not at its own minimum. The structure with the adsorbate is the lowest found in which it stays whole, from poses that learned potentials proposed. No atom of it is within bonding distance of the surface. It donates 1 hydrogen bond.", "methods": {"RPA": "Exact exchange and the RPA's correlation on PBEsol's orbitals, with PAW, cutoffs of 570 eV for the orbitals and 200 eV for the response, and the DFT code's own corrections for that cutoff and for the mesh. It takes the whole slab, without spin, in a cell 26 Å high, with a shifted 2×2 mesh, and the free adsorbate in a box. The slab has Fermi–Dirac smearing of 0.1 eV.", "the functionals": "Plane-wave PAW DFT, with a dipole correction and Gaussian smearing of 0.2 eV, extrapolated to none. r²SCAN+rVV10 relaxed the slabs at a cutoff of 570 eV with a shifted 2×2 mesh, and their energies are single points with a shifted 3×3 mesh. rev-vdW-DF2 and vdW-DF2 each relaxed the lowest structure and its references again, with no search of its own (so a looser form may be lower in it) and with the slab scaled to its own lattice, at 510 eV (570 for vdW-DF2). The free adsorbate is in a box, at Γ with 0.01 eV of smearing. The DFT code's cutoffs are the middle of a smooth edge, and its single points have its search for lower electronic states. The slab's runs have no spin."}, "known_errors": {"beyond DFT": "This sort of face and adsorbate is unchecked against measurements. In tests of convergence alone, a finer mesh or a higher response cutoff moved the RPA by 0.01 eV (1%) on average.", "the functionals": "This sort of face wasn't checked against measurements. On others r²SCAN+rVV10 mostly bound small adsorbates too strongly, with mean errors of 23% for atoms, radicals and CO on bare metals, 31% for other molecules there and 41% on bare conducting compounds. Against the RPA on its own structures, on Cu, Ru, Mo and TiN, r²SCAN+rVV10 bound molecules more strongly by 0.42 eV on average (44%, in 38 cases), and atoms and radicals by 0.45 eV (12%, in 17). rev-vdW-DF2 did so by 21% and 13%. In 70 random cases, two searches that were at least as thorough as this one differed by over 0.05 eV in five (by up to 1.2 eV, or about 50%), and in a sixth only one of them found a minimum with the molecule whole. So a lower structure is missed in a few per cent or more. In 25 cases, 1.3 to 2 times the area moved the energy by 0.02 eV on average (1%), and 0.19 at most. On ten metallic faces two more held layers moved CO's and O's energies by 0.06 eV on average (2%), and by 0.13 at most."}, "notes": ["The full, ordered layer is an idealised ending."], "adsorption_energy_eV": {"RPA": -0.22, "r²SCAN+rVV10": -0.33, "rev-vdW-DF2": -0.26, "vdW-DF2": -0.24}, "agreement": "All the methods agree on the sign.", "structure": {"about": "In Å, from the slab's nearest atom, with z along the outward normal.", "cell_ang": [[10.347, 0.0, 0.0], [-5.174, 8.961, 0.0], [0.0, 0.0, 27.0]], "adsorbate": ["O 2.03 0.06 1.61", "H 1.45 0.72 2.01", "H 1.84 0.13 0.66"], "nearest_atoms_of_the_slab": ["H 0.00 0.00 0.00", "H 2.93 1.64 0.01", "H 2.87 -1.52 0.01", "N 0.21 0.08 -0.99", "N 2.81 1.58 -1.00", "N 2.81 -1.42 -1.00", "Ti 1.08 1.58 -2.04", "Ti 1.08 -1.41 -2.06", "Ti 3.67 0.08 -2.07", "H 0.20 3.09 0.02", "H 0.23 -2.90 0.02", "H 5.36 0.07 0.02", "N 0.21 3.07 -0.99", "N 0.22 -2.90 -0.99"]}, "run_times": ["the RPA on PBEsol's orbitals, in the DFT code (123 atoms): 211 s on one H100.", "the RPA on PBEsol's orbitals, in the DFT code (120 atoms): 188 s on one H200.", "the RPA on PBEsol's orbitals, for the free adsorbate, in the DFT code (3 atoms): 14 s on one H200."]}